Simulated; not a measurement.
{"formula": "Ni5(PO4)2(P2O7)2", "space_group": "P2_1/c", "property": "magnetic moments under pressure", "method": {"name": "r²SCAN+U (U = 2.4 eV on Ni), from cells of slightly less and more volume with the shape and atoms relaxed, at 0 K", "program": "dft", "known_error": "In our tests of r²SCAN on three strongly magnetic metals, the net moment's fall with pressure was within 12% of the measured one in two of them, but three times too small in YFe₂, and in 29 crystals whose d ln m/d ln V was 1 or more, another meta-GGA found no magnetic order in half, and typically differed by a factor of two in the rest."}, "notes": ["The remaining notes are on the crystal's structure and ground state.", "r²SCAN+U can choose the wrong magnetic order, or give one to a crystal that really has none."], "caution": "The crystal's structure or ground state is in some doubt; see the notes after the results.", "values": {"log_moment_slope_with_log_volume": 0.56, "hydrostatic_bulk_modulus_GPa": 62.9}, "structure": {"cell": {"a": 12.476, "b": 6.579, "c": 10.266, "beta": 105.57}, "sites": [["Ni", "2a", 0, 0, 0], ["Ni", "4e", 0.1339, 0.2499, 0.2897], ["Ni", "4e", 0.3235, 0.009, 0.805], ["P", "4e", 0.085, 0.7381, 0.7753], ["P", "4e", 0.251, 0.1049, 0.0768], ["P", "4e", 0.4165, 0.7034, 0.5943], ["O", "4e", 0.0047, 0.2139, 0.1437], ["O", "4e", 0.0093, 0.2101, 0.8636], ["O", "4e", 0.1498, 0.5503, 0.8264], ["O", "4e", 0.1563, 0.578, 0.2671], ["O", "4e", 0.1608, 0.5527, 0.5547], ["O", "4e", 0.2394, 0.2336, 0.679], ["O", "4e", 0.2621, 0.1969, 0.9432], ["O", "4e", 0.3679, 0.4993, 0.6428], ["O", "4e", 0.3762, 0.6177, 0.1577], ["O", "4e", 0.3812, 0.7072, 0.4402], ["O", "4e", 0.4581, 0.1827, 0.8617]], "relaxed_in": "r²SCAN+U (U = 2.4 eV on Ni)", "starting_structure": "a calculated one from the Alexandria database"}, "ground_state": {"method": "r²SCAN+U", "program": "dft", "energy_above_hull_meV_per_atom": 103, "magnetic_order": "ferromagnetic", "kind_of_order_is_decided_in_this_method": false}, "notes_on_the_results": {"notes": ["With 2% less and more volume (steps of 0.02 in ln V), and the shape and atoms relaxed, in the same magnetic order, the pressure changes by +1.30 and −1.21 GPa, which is a bulk modulus of 62.9 GPa. Each 1% of volume changes a by 0.20%, b by 0.46% and c by 0.30%, and the angles too.", "The integral of the spin density's size, which is 0.34 μB per atom, changes by −1.17% when squeezed and by +1.08% when stretched, so d ln m/d ln V is 0.56. The net moment changes by −0.076 and +0.064 μB per formula unit.", "The remaining notes are on the crystal's structure and ground state.", "The magnetic order is undecided, since the lowest states are too close to rank with confidence.", "The crystal comes out as a metal with its U, which suits insulators: a U favours moments, and an order of charges or orbitals that would open a gap can be missed."]}, "run_times": {"this_property": ["r²SCAN+U relaxation in a fixed cell, 7 runs (66 atoms, 120 k-points, spin-polarised): from 3.8 min (5 steps) to 41 min (8 steps) on 16 vCPUs, summing to 75 min."]}}